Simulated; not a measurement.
{"material": "amorphous Zn₇₄In₂₆ oxide", "nominal_atomic_percent": {"In": 12.21, "O": 53.05, "Zn": 34.74}, "how_its_cells_were_made": "The learned potential PET-MAD-S 1.6 cooled 6 melts of about 98 atoms (starting temperature 2800 to 3400 K) at 62 to 75 K/ps, with its pressure corrected to DFT's, to 45% of their starting temperature, and then to 300 K in a few ps. VASP, in r²SCAN+rVV10 without spin, then relaxed each glass's atoms and volume at 0 K. Springs kept the hot anions from pairing. So fast a quench leaves more disorder than a real glass has, and the composition may really crystallise or unmix.", "cell": "Number 6 of 6. One cell's values scatter about the glass's.", "atoms_in_the_cell": {"In": 12, "O": 52, "Zn": 34}, "structure": {"method": "A learned potential's quench, last relaxed in r²SCAN+rVV10 by our DFT code.", "cubic_cell_side_angstrom": 10.592, "positions_angstrom": {"In": [[3.87, 3.85, 10.56], [0.14, 4.67, 10.51], [8.44, 5.0, 7.9], [0.09, 8.36, 4.67], [2.83, 9.14, 2.03], [6.27, 10.31, 0.38], [5.12, 1.2, 5.1], [8.2, 8.68, 2.38], [8.39, 5.92, 4.34], [0.25, 8.95, 0.07], [9.05, 1.35, 10.59], [5.76, 6.43, 2.1]], "O": [[4.72, 6.21, 9.7], [8.03, 6.89, 8.76], [6.8, 7.53, 3.71], [10.41, 6.95, 0.48], [10.41, 5.44, 8.57], [7.36, 5.66, 6.11], [4.37, 4.94, 6.69], [2.23, 4.75, 4.26], [1.57, 7.79, 3.2], [5.48, 4.42, 1.16], [9.78, 4.19, 4.43], [7.44, 4.24, 3.41], [3.74, 10.35, 3.54], [5.47, 1.96, 3.2], [1.44, 3.91, 6.89], [6.24, 2.47, 6.39], [2.3, 8.47, 10.57], [4.9, 5.43, 3.77], [9.5, 9.82, 3.74], [6.13, 10.07, 5.54], [5.65, 7.54, 7.26], [1.13, 10.49, 1.35], [7.03, 7.5, 0.84], [6.99, 1.69, 0.54], [1.41, 9.5, 5.86], [9.29, 1.92, 1.98], [2.83, 2.54, 1.34], [4.19, 10.41, 0.61], [0.51, 4.56, 1.96], [0.11, 2.61, 9.87], [0.35, 1.29, 6.5], [6.99, 3.75, 8.8], [10.4, 8.91, 8.63], [9.0, 3.26, 6.91], [9.48, 7.15, 3.15], [6.55, 9.39, 9.14], [3.85, 7.24, 1.89], [6.65, 10.1, 2.44], [3.8, 9.96, 7.66], [1.82, 0.57, 9.03], [4.04, 7.73, 4.98], [8.23, 1.55, 4.56], [8.64, 4.61, 0.57], [1.03, 1.81, 3.82], [8.94, 9.79, 0.56], [2.26, 7.08, 7.63], [4.11, 2.72, 8.89], [2.24, 5.07, 10.11], [8.68, 0.81, 8.64], [8.63, 9.04, 6.52], [3.34, 1.83, 5.93], [10.3, 6.69, 5.89]], "Zn": [[3.12, 6.46, 3.74], [0.62, 5.01, 5.42], [8.55, 6.54, 0.08], [7.43, 1.37, 2.7], [10.06, 2.3, 5.07], [7.63, 3.32, 5.22], [5.37, 6.25, 5.51], [6.99, 3.65, 0.15], [0.15, 2.68, 7.84], [5.35, 3.67, 7.72], [1.84, 5.22, 8.17], [3.2, 1.37, 7.86], [7.63, 2.06, 7.74], [3.0, 8.53, 6.4], [1.87, 0.71, 5.18], [4.03, 1.16, 2.12], [8.48, 9.47, 8.51], [5.63, 9.5, 7.36], [3.14, 6.77, 0.07], [10.52, 0.59, 2.75], [1.61, 1.49, 0.14], [0.5, 6.47, 2.27], [0.57, 10.34, 7.58], [3.08, 3.8, 5.77], [0.2, 7.25, 7.73], [5.54, 3.81, 3.09], [4.11, 6.48, 7.89], [1.73, 3.38, 2.9], [5.34, 8.96, 4.07], [8.17, 10.38, 5.27], [7.55, 7.53, 6.8], [3.22, 9.81, 9.52], [9.24, 3.83, 2.46], [6.23, 7.39, 9.44]]}}, "density": {"method": "The volume that VASP's r²SCAN+rVV10 gave after the learned potential's quench.", "known_error": "It was 4% from the measured density (root mean square) in 45 oxide glasses and dense films.", "g_per_cm3": 6.19}, "thermal_conductivity": {"method": "Calculated by the harmonic theory of Allen and Feldman, in r²SCAN+rVV10 without spin, by our plane-wave PAW DFT code. That relaxed the cell's atoms again at its volume, to 0.003 eV/Å, and found its force constants by perturbation theory, at 500 eV and Γ. They were interpolated to 4×4×4 wavevectors, with the long-ranged forces of the Born charges. A mode's diffusivity sums its couplings to the others by the heat flux, and we gave that sum's delta function a Gaussian's standard deviation of 0.94 meV, which is four spacings of the lower half of the modes. The modes have Bose–Einstein statistics, and the structure is frozen at every temperature. Anharmonicity, the long free paths of sound waves, any electrons' heat and a film's interfaces are left out.", "known_error": "It usually reads low, and it failed its check on films. For about 55 bulk oxide glasses at room temperature, it gave a median 0.8 of the measured value, and 0.65 to 1.1 for eight in ten. About a quarter of those were measured as diffusivities, which we multiplied by our own heat capacities. For 19 oxide and nitride films the median was 0.8 too, but that range was 0.5 to 1.6, and it predicted the changes between one laboratory's films no better than assuming none. In–Zn and In–Ga–Zn oxides read 0.45 to 0.75, and no oxide of Hf or Zr could be checked. Other temperatures are nearly unchecked, and the cold values can be much lower still, as Si₃N₄'s was at 100 K.", "at_300_k_w_per_m_k": 0.837, "along_x_y_and_z_at_300_k_w_per_m_k": [0.828, 0.837, 0.844], "by_temperature_w_per_m_k": {"100 K": 0.499, "150 K": 0.64, "200 K": 0.733, "250 K": 0.795, "300 K": 0.837, "400 K": 0.886, "500 K": 0.912, "600 K": 0.927}}, "dielectric_response": {"method": "Perturbation theory in r²SCAN+rVV10 by our DFT code, on a shifted 2×2×2 mesh, with the ions' part from the harmonic modes at Γ. One soft mode can dominate that part in a cell.", "known_error": "These weren't themselves checked against measurements. In 356 oxide cells both constants were a median 2% above those of a method in VASP, whose static constant erred by about 25% against measured oxides. That one was 1.6 to 1.8 times too high for five of nine films with much La or Zr, and only 0.4 to 0.6 of the four highest measured constants, those of Nb₂O₅, SrTa₂O₆, LaLuO₃ and a bismuth borate.", "electronic_dielectric_constant": 4.62, "static_dielectric_constant": 14.7, "mean_born_charges_e": {"In": 3.18, "O": -2.13, "Zn": 2.14}}, "run_times": ["r²SCAN+rVV10 relaxation, perturbation theory with a field and Allen–Feldman sums in our DFT code (98 atoms): 615 s on 16 vCPUs (AMD EPYC)."]}